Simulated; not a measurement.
{"formula": "BaTe4O9", "space_group": "C2/c", "property": "point defect", "of": {"defect": "interstitial O"}, "method": {"name": "HSE06 supercell at one k-point, with the atoms held where r²SCAN left them after a search in PBEsol, and corrected for its size", "program": "VASP 6.6.1, with our DFT code for the band gap and the permittivities, and pydefect 0.10.1 for the correction"}, "notes": ["Charges from 0 to −2 were calculated, in a supercell of 112 atoms whose images lie 9.1 Å apart. There, at one mean-value k-point, away from Γ, VASP relaxed nine defect structures with PBEsol, and then, with r²SCAN, the best at each charge that the defect held. A relaxation stops, often at its first step in the second functional, once it is predicted to gain under 4 meV more in the first or 8 meV in the second, and that gain is counted. One that runs out of steps may have up to 50 meV left. The size correction (after Kumagai and Oba) uses a static permittivity of 10 to 32 by axis.", "Only its likeliest places were calculated, so a lower one may have been missed. Only the nearest neighbours are listed, so longer bonds may be left out.", "The remaining notes are on the crystal's structure and ground state.", "The gap in r²SCAN is typically 20 to 30% too narrow, by our tests."], "caution": "Some of these results are doubtful; see the notes after them.", "values": {"host_band_gap_eV": 4.3, "stable_charges": [0, -2], "further_charges_may_be_stable": true, "transition_levels": [{"charges": "0/-2", "above_valence_band_eV": 2.21, "below_conduction_band_eV": 2.09}]}, "structure": {"cell": {"a": 19.693, "b": 4.55, "c": 23.294, "beta": 113.13}, "sites": [["Ba", "8f", 0.2089, 0.2174, 0.1596], ["Te", "8f", 0.0398, 0.323, 0.6528], ["Te", "8f", 0.0831, 0.348, 0.5086], ["Te", "8f", 0.1129, 0.1727, 0.2813], ["Te", "8f", 0.197, 0.0159, 0.4498], ["O", "8f", 0.0064, 0.4975, 0.0566], ["O", "8f", 0.0602, 0.2833, 0.1822], ["O", "8f", 0.0906, 0.2145, 0.746], ["O", "8f", 0.1128, 0.2611, 0.4349], ["O", "8f", 0.1261, 0.2633, 0.6412], ["O", "8f", 0.1361, 0.311, 0.0321], ["O", "8f", 0.1672, 0.0651, 0.8607], ["O", "8f", 0.203, 0.2355, 0.2763], ["O", "8f", 0.2383, 0.1782, 0.551]], "relaxed_in": "r²SCAN", "starting_structure": "a measured one from the Crystallography Open Database"}, "ground_state": {"method": "r²SCAN", "program": "our DFT code", "energy_above_hull_meV_per_atom": 0, "magnetic_order": "none"}, "notes_on_the_results": {"notes": ["VASP then ran HSE06 on four of the defect's structures and on the perfect cell, with the atoms held. Those are the states that were stable in r²SCAN or might become so, and the hybrid hasn't tested any other charge. The valence-band top is the perfect cell's highest level, moved by r²SCAN's step from its k-point to the true top, and the gap of 4.3 eV is HSE06's by our DFT code. These values leave out spin–orbit coupling, which narrows the ground state's gap by 0.07 eV.", "As the Fermi level rises through the gap, the defect's charge goes from 0 to −2. (0/−2) lies 2.21 eV above the valence-band top and 2.09 eV below the conduction-band bottom. It takes more than one electron at once (negative U), and there the charge −1 lies 0.45 eV higher. No positive state was found to be stable in the gap.", "Counting from the valence-band top, the study from r²SCAN's energies, in the same gap, has (0/−2) at 2.11 eV.", "At a charge of −2, it has 2 Te at 2.03 to 2.27 Å and 1 O at 2.45 Å, and one O atom has moved 1.1 Å away from it. At a charge of 0, it has 1 Te at 1.81 Å.", "At a charge of −2, HSE06 leaves a force of 0.7 eV/Å, net of any in the perfect cell, on an atom, so that state might gain up to some tenths of an eV by relaxing.", "No run was made at a positive charge, since the search stops where PBEsol shows no level of the defect's own for more holes, so such a state isn't ruled out.", "HSE06 often makes so wide a gap too narrow, by a few tenths of an eV or, in the widest, by over 2 eV, so levels may lie further from one edge or both than is given, and one just inside the true gap may be missed."], "on_the_method": {"known_error": "This sort of defect wasn't checked systematically, but donors' levels deeper than 0.1 eV were 0.3 eV from measured ones on average, and anion vacancies' 0.5 eV."}}, "run_times": {"this_property": ["Our DFT code, HSE06 single point with band energies (56 atoms, 12 k-points, bands at 3 k-points): 13 min on 32 vCPUs (AMD EPYC).", "Our DFT code, r²SCAN single point with band energies (56 atoms, 40 k-points, bands at 4 k-points): 27 s on 16 vCPUs (AMD EPYC).", "Our DFT code, r²SCAN DFPT Γ-point phonons, permittivity and Born charges with their ground state (56 atoms, 12 k-points, further k-points of its own for the field's response): 5.2 min on 16 vCPUs (AMD EPYC).", "pydefect, finite-size charge corrections, 16 runs: 2 to 12 s each on 4 vCPUs, summing to 70 s.", "Its runs, timed or not, include those on the perfect crystal, and the semilocal search for the defect's structures."]}}